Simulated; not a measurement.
{"formula": "AgBiCr2O8", "space_group": "P-3m1", "property": "Bader charges", "method": {"name": "r²SCAN, with Bader's analysis of the density", "program": "our DFT code", "known_error": "In our tests on over 100 crystals, our DFT code's and VASP's mean charges of an element differed by 0.01 e in the median, and by about 0.3 e at most, in perchlorates, where our DFT code's match a calculation with all the electrons."}, "notes": ["Sites are numbered by element in the order of the structure's list, and are given only where an element's atoms differ by 0.05 e or more.", "A Bader charge is not an oxidation state: in a salt it's usually smaller, and in an alloy it also counts how the atoms share the space.", "Our own script averages the atoms' charges, and gives any maximum of the density on a bond between two like atoms of a non-metal or metalloid to those atoms.", "The values leave out spin–orbit coupling.", "The remaining notes are on the crystal's structure and ground state.", "The gap in r²SCAN is typically 20 to 30% too narrow, by our tests.", "With spin–orbit coupling a gap in r²SCAN is usually too narrow, so it needn't be nearer the real one than the gap without."], "caution": "The crystal's structure or ground state is in some doubt; see the notes after the results.", "values": {"mean_charges_e": {"Ag": 0.81, "Bi": 2.18, "Cr": 2.2, "O": -0.92}, "charges_of_unlike_sites_e": {"O1": -0.73, "O2": -0.99}, "mean_basin_volumes_Å3": {"Ag": 18.0, "Bi": 18.2, "Cr": 7.2, "O": 16.6}}, "structure": {"cell": {"a": 5.76, "c": 6.642}, "sites": [["Ag", "1a", 0, 0, 0], ["Bi", "1b", 0, 0, 0.5], ["Cr", "2d", "1/3", "2/3", 0.1905], ["O", "2d", "1/3", "2/3", 0.9528], ["O", "6i", 0.1745, 0.8255, 0.2702]], "relaxed_in": "r²SCAN", "starting_structure": "a calculated one from the Alexandria database"}, "ground_state": {"method": "r²SCAN", "program": "our DFT code", "energy_above_hull_meV_per_atom": 53, "magnetic_order": "none"}, "notes_on_the_results": {"notes": ["The basins leave out 4% of the cell, where the density is under 0.001 electrons per bohr³.", "The remaining notes are on the crystal's structure and ground state.", "The crystal lies 53 meV per atom above another structure of this formula, a measured one (COD 2105338) in space group I-4."]}, "run_times": {"this_property": ["Our DFT code, r²SCAN single point with Bader charges (12 atoms, 288 k-points): 15 s on 4 vCPUs (AMD EPYC)."]}}